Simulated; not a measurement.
{"formula": "CaLa4Si3O13", "space_group": "P6_3", "property": "elastic stiffness", "method": {"name": "r²SCAN, from the stresses under strains of about 1% with the atoms relaxed, at 0 K", "program": "dft", "known_error": "In our tests of r²SCAN on semiconductors and insulators without moments, the bulk modulus was typically 6% from the measured one (167 crystals), and the shear modulus 4%, mostly too high (57)."}, "notes": ["The constants are the independent ones, in Voigt's notation, with x along a and y in the plane of a and b.", "The first three moduli are a polycrystal's, as Hill's means of Reuss's and Voigt's bounds, and they give the sound speeds and the Debye temperature. The hydrostatic bulk modulus is a single crystal's, in the limit of zero pressure. The minimum conductivity is Cahill's estimate of what vibrations alone would carry in the same solid fully disordered, at high temperature, and isn't the crystal's.", "An elastically stable crystal can still have unstable vibrations.", "The remaining notes are on the crystal's structure and ground state.", "The gap in r²SCAN is typically 20 to 30% too narrow, by our tests."], "values": {"bulk_modulus_GPa": 122, "shear_modulus_GPa": 54.4, "young_modulus_GPa": 142, "poisson_ratio": 0.31, "elastically_stable": true, "elastic_constants_GPa": {"C11": 192, "C12": 79.6, "C13": 81.4, "C33": 232, "C44": 47.2}, "density_g_per_cm3": 5.12, "hydrostatic_bulk_modulus_GPa": 121, "bulk_modulus_bounds_GPa": [121, 122], "shear_modulus_bounds_GPa": [53.9, 54.9], "universal_anisotropy_index": 0.1, "bulk_over_shear_modulus": 2.24, "young_moduli_along_x_y_z_GPa": [147, 147, 183], "linear_compressibilities_along_x_y_z_per_TPa": [3.03, 3.03, 2.18], "longitudinal_sound_speed_km_per_s": 6.16, "transverse_sound_speed_km_per_s": 3.26, "mean_sound_speed_km_per_s": 3.65, "debye_temperature_K": 453, "minimum_lattice_thermal_conductivity_W_per_m_K": 1.2}, "structure": {"cell": {"a": 9.653, "c": 7.143}, "sites": [["Ca", "2b", "1/3", "2/3", 0.0074], ["La", "2b", "1/3", "2/3", 0.5063], ["La", "6c", 0.0141, 0.769, 0.2539], ["Si", "6c", 0.0301, 0.6268, 0.7524], ["O", "2a", 0, 0, 0.212], ["O", "6c", 0.0713, 0.7541, 0.9237], ["O", "6c", 0.1023, 0.7379, 0.5648], ["O", "6c", 0.1285, 0.5314, 0.7724], ["O", "6c", 0.1619, 0.4906, 0.2421]], "relaxed_in": "r²SCAN", "starting_structure": "a calculated one from the Materials Project"}, "ground_state": {"method": "r²SCAN", "program": "dft", "energy_above_hull_meV_per_atom": 0, "magnetic_order": "none"}, "run_times": {"this_property": ["r²SCAN relaxation in a fixed cell for the elastic constants, 3 runs (42 atoms, 36 k-points): from 5 s to 6 s (both of those: 6 steps) on one H100 GPU, summing to 16 s.", "r²SCAN relaxation in a fixed cell for the elastic constants, 2 runs (42 atoms, 36 k-points): 32 s (4 steps) and 9.8 min (6 steps) on 16 vCPUs.", "Together these used 2.7 vCPU-hours and 16 s of an H100."]}}